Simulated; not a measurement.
{"formula": "ZnSnO3", "space_group": "R-3", "property": "point defect", "of": {"defect": "Sn on Zn's site"}, "method": {"name": "r²SCAN supercell at one k-point, searched from several starting structures in PBEsol, relaxed in VASP, given its energies by single points in our DFT code, corrected for its size, and set against HSE06's band edges", "program": "VASP 6.6.1 for the supercells' structures, with our DFT code for their energies, our DFT code for the band edges and the permittivity, and pydefect 0.10.1 for the correction", "known_error": "This sort of defect wasn't checked systematically, but donors' levels deeper than 0.1 eV were 0.4 eV from measured ones on average, and anion vacancies' 0.6 eV; formation energies were 0.5 eV off for Schottky and Frenkel pairs, nearly all in halides, and a like calculation of neutral oxygen vacancies was 0.8 eV off. All those tests but the oxygen vacancies' had VASP's energies for the supercells, and not our DFT code's. The cells weren't relaxed again in our DFT code, which would usually change the energies only slightly."}, "notes": ["Charges from +2 to 0 were calculated, in a supercell of 80 atoms whose images lie 10.6 Å apart. There, at one mean-value k-point, away from Γ, VASP relaxed ten defect structures with PBEsol, and then, with r²SCAN, the best at each charge that the defect held. A relaxation stops, often at its first step in the second functional, once it is predicted to gain under 4 meV more in the first or 8 meV in the second, and that gain is counted. One that runs out of steps may have up to 50 meV left. The size correction (after Kumagai and Oba) uses a static permittivity of 11.8 to 17.7 by axis.", "The remaining notes are on the crystal's structure and ground state.", "A real form can lie above another if it is made at high pressure or temperature. DFT can also misrank two forms, as r²SCAN puts rutile above anatase, and hcp Co above bcc.", "The gap of an oxide of Zn, Cd, In or tetravalent Sn in r²SCAN is often half the real one."], "caution": "Some of these results are doubtful; see the notes after them.", "structure": {"cell": {"a": 5.3, "c": 14.058}, "sites": [["Zn", "6c", 0, 0, 0.1351], ["Sn", "6c", 0, 0, 0.3503], ["O", "18f", 0.0074, 0.3061, 0.2519]], "relaxed_in": "r²SCAN", "starting_structure": "a calculated one from the Materials Project"}, "values": {"host_band_gap_eV": 3.35, "stable_charges": [2, 1, 0], "further_charges_may_be_stable": true, "transition_levels": [{"charges": "+2/+1", "above_valence_band_eV": 3.29, "below_conduction_band_eV": 0.07, "kind": "shallow donor"}, {"charges": "+1/0", "above_valence_band_eV": 3.34, "below_conduction_band_eV": 0.02, "kind": "shallow donor"}], "formation_energy_with_fermi_level_at_valence_band_top_eV": {"+2": -5.82, "+1": -2.53, "0": 0.8}, "formation_energy_with_fermi_level_in_mid_gap_eV": -2.46, "growth_for_these_energies": {"favours_the_defect": "most", "chemical_potentials_from_elements_at_0_K_eV": {"Sn": 0.0, "Zn": -0.47}, "in_equilibrium_with": ["the phases into which the crystal would decompose, in its place", "elemental Sn", "solid SnO₂ from the Materials Project", "solid ZnO from the Materials Project"]}, "opposite_growth": {"chemical_potentials_from_elements_at_0_K_eV": {"Sn": -3.41, "Zn": -2.17}, "in_equilibrium_with": ["the phases into which the crystal would decompose, in its place", "O₂ gas at 1000 K and 1 bar", "solid SnO₂ from the Materials Project", "solid ZnO from the Materials Project"], "adds_to_formation_energy_eV": 1.7}}, "ground_state": {"method": "r²SCAN", "program": "our DFT code", "energy_above_hull_meV_per_atom": 55, "magnetic_order": "none"}, "notes_on_the_results": {"notes": ["Aligned by the mean electrostatic potential, HSE06's valence-band top lies 0.91 eV below r²SCAN's, and its conduction-band bottom 0.24 eV above r²SCAN's, whose gap is 2.21 eV with the supercell's settings. These values leave out spin–orbit coupling, which hardly changes the ground state's gap. Unless it is said below, a deep level stays put while those edges move, so its depth changes by that edge's shift.", "The formation energies and levels are from single points in our DFT code with r²SCAN, at the same k-point, on the structures that VASP relaxed: the perfect cell's and the defect's at a charge of +2. The elements' energies are our DFT code's too, as the chemical potentials are. The structures, the spins, the orbitals that decide which states count and the band masses are VASP's. So are r²SCAN's own gap and band edges above.", "The level (+2/+1) is shallow: no deeper state of its electron was found by a search that began in PBEsol, and a hydrogen-like model with a calculated band mass of 0.23 free-electron masses binds it by roughly 0.068 eV. The level (+1/0) is shallow: no deeper state of its electron was found by a search that began in PBEsol, and a hydrogen-like model with a calculated band mass of 0.23 free-electron masses binds it by roughly 0.017 eV.", "At a charge of +2, it has 6 O at 2.03 to 2.14 Å, where Zn had 6 O at 2.03 to 2.29 Å.", "These energies put the crystal 55 meV per atom above its competing phases of other formulas, so it is taken as level with them, which narrows the chemical potentials' range or fixes them.", "No run was made at a negative charge, since the search stops where PBEsol shows no level of the defect's own for more electrons, so such a state isn't ruled out.", "O₂ is taken as no richer than at 1000 K and 1 bar, and all else is at 0 K. With the Fermi level less than 2.91 eV above the valence-band top its energy is below zero, so it would form until it had pushed the Fermi level back. No growth is in equilibrium with so unstable a crystal. Its own atoms' chemical potentials are on average 0.06 eV higher than those that are used, and one element's may be many times that, which would shift the formation energies, but not the levels.", "Only the nearest neighbours are listed, so longer bonds may be left out. HSE06 often makes so wide a gap too narrow, by a few tenths of an eV or, in the widest, by over 2 eV, so levels may lie further from one edge or both than is given, and one just inside the true gap may be missed. The edges' error also passes into the formation energies of charged states, and of those with a shallow or localised carrier.", "The remaining notes are on the crystal's structure and ground state.", "Another structure of this formula, one from the Materials Project in space group R3c, lies 23 meV per atom below the crystal."]}, "run_times": {"this_property": ["Our DFT code, r²SCAN single point, 3 runs: from 5 s (10 atoms, 98 k-points) to 32 s (80 atoms, 1 k-point, charged cell) on 4 vCPUs, summing to 60 s.", "Our DFT code, HSE06 single point with band energies (10 atoms, 98 k-points, bands at 1 k-point): 27 s on 16 vCPUs (AMD EPYC).", "Our DFT code, r²SCAN single point with band energies (10 atoms, 196 k-points, bands at 4 k-points): 8 s on 4 vCPUs (AMD EPYC).", "Our DFT code, r²SCAN DFPT Γ-point phonons, permittivity and Born charges with their ground state (10 atoms, 5×5×5 k-mesh, further k-points of its own for the field's response): 19 s on 16 vCPUs (AMD EPYC).", "pydefect, finite-size charge corrections, 10 runs: 2 to 3 s each on 4 vCPUs, summing to 24 s.", "Its runs, timed or not, include those on the perfect crystal, and any on an element, but not those behind its hull of competing phases."]}}